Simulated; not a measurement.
{"formula": "Mg3PdGa3", "space_group": "C2/m", "property": "Bader charges", "method": {"name": "r²SCAN, with Bader's analysis of the density", "program": "our DFT code", "known_error": "In our tests on over 100 crystals, our DFT code's and VASP's mean charges of an element differed by 0.01 e in the median, and by about 0.3 e at most, in perchlorates, where our DFT code's match a calculation with all the electrons."}, "notes": ["Sites are numbered by element in the order of the structure's list, and are given only where an element's atoms differ by 0.05 e or more.", "A Bader charge is not an oxidation state: in a salt it's usually smaller, and in an alloy it also counts how the atoms share the space.", "Our own script averages the atoms' charges, and gives any maximum of the density on a bond between two like atoms of a non-metal or metalloid to those atoms.", "Electrons between the atoms, as in an electride, count as an atom's unless the density has a maximum there."], "structure": {"cell": {"a": 10.101, "b": 3.373, "c": 15.252, "beta": 104.79}, "sites": [["Mg", "4i", 0.0055, 0, 0.132], ["Mg", "4i", 0.1285, 0, 0.4247], ["Mg", "4i", 0.2472, 0, 0.7297], ["Pd", "4i", 0.2865, 0, 0.1342], ["Ga", "4i", 0.3548, 0, 0.9776], ["Ga", "4i", 0.3973, 0, 0.4263], ["Ga", "4i", 0.485, 0, 0.2803]], "relaxed_in": "r²SCAN", "starting_structure": "a calculated one from the Alexandria database"}, "values": {"mean_charges_e": {"Mg": 1.55, "Pd": -1.68, "Ga": -0.99}, "charges_of_unlike_sites_e": {"Ga1": -0.16, "Ga2": -1.42, "Ga3": -1.38}, "mean_basin_volumes_Å3": {"Mg": 6.7, "Pd": 27.0, "Ga": 26.1}}, "ground_state": {"method": "r²SCAN", "program": "our DFT code", "energy_above_hull_meV_per_atom": 11, "magnetic_order": "none"}, "run_times": {"this_property": ["Our DFT code, r²SCAN single point with Bader charges (14 atoms, 375 k-points): 18 s on 16 vCPUs (AMD EPYC)."]}}